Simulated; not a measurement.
{"formula": "Ge4SiS6", "space_group": "Cc", "property": "piezoelectric response", "method": {"name": "r²SCAN+rVV10, from the Berry phases and stresses of strained cells, the Born charges and the vibrations at Γ, at 0 K, with the response to a field in r²SCAN", "program": "dft", "known_error": "In our tests of r²SCAN on three crystals like wurtzite, d₃₃ was 2 to 20% from the measured one, and a soft crystal's coefficients, or those whose electrons' and atoms' parts largely cancel, can be much further off."}, "notes": ["The coefficients are the independent ones of one domain, in Voigt's notation, with x along a and y in the plane of a and b. e is for a held strain, and d for a free crystal. Both change sign in the inverted crystal.", "The remaining notes are on the crystal's structure and ground state.", "The gap in r²SCAN+rVV10 is typically 20 to 30% too narrow, by our tests."], "values": {"largest_longitudinal_e_C_per_m2": 0.55, "largest_longitudinal_d_pC_per_N": 25.6, "largest_shear_d_pC_per_N": 36.3, "size_of_hydrostatic_d_pC_per_N": 13.3, "largest_longitudinal_g_mV_m_per_N": 185, "largest_thickness_coupling_k2_percent": 7.0, "largest_shear_thickness_coupling_k2_percent": 9.3, "largest_clamped_film_e31f_C_per_m2": 0.4, "largest_harvesting_figure_GPa": 1.6, "e_C_per_m2": {"e11": -0.31, "e12": -0.07, "e13": 0.14, "e15": -0.05, "e24": 0.12, "e26": -0.06, "e31": 0.02, "e32": -0.1, "e33": 0.54, "e35": 0.03}, "d_pC_per_N": null, "elastic_constants_GPa": {"C11": 25.0, "C12": 8.3, "C13": 10.9, "C22": 48.1, "C23": 17.0, "C33": 37.8, "C44": 6.3, "C55": 10.5, "C66": 5.2, "C15": -3.5, "C25": -0.7, "C35": -7.1, "C46": -3.3}}, "structure": {"cell": {"a": 13.762, "b": 6.585, "c": 12.298, "beta": 110.94}, "sites": [["Ge", "4a", 0, 0.0534, 0], ["Ge", "4a", 0.0424, 0.3742, 0.2851], ["Ge", "4a", 0.2261, 0.2797, 0.7194], ["Ge", "4a", 0.3701, 0.0943, 0.0613], ["Si", "4a", 0.3175, 0.2331, 0.2897], ["S", "4a", 0.0644, 0.2469, 0.4642], ["S", "4a", 0.2306, 0.2474, 0.11], ["S", "4a", 0.2505, 0.0004, 0.8622], ["S", "4a", 0.3068, 0.4968, 0.3863], ["S", "4a", 0.3717, 0.2288, 0.6609], ["S", "4a", 0.4812, 0.2301, 0.3225]], "relaxed_in": "r²SCAN+rVV10", "starting_structure": "a calculated one from the Alexandria database"}, "ground_state": {"method": "r²SCAN+rVV10", "program": "dft", "energy_above_hull_meV_per_atom": 123, "magnetic_order": "none"}, "notes_on_the_results": {"notes": ["The longitudinal e is largest in size along (x, y, z) = (0.11, 0.00, 0.99), at +0.55 C/m². Of that, +0.31 comes from the electrons with the atoms held, and +0.24 from the atoms' shifts, to which the vibration at 273 cm⁻¹ (69% S and 29% Ge, by kinetic energy) gives +0.17.", "A plate's most nearly longitudinal thickness vibration has a coupling k² of up to 7.0%, with the plate's normal along (x, y, z) = (0.35, 0.00, 0.94). Along it, the static permittivity with the cell held is 13.8, and the stiffness against stretching is 27 GPa. A shear thickness vibration's k² is up to 9.3%, with the normal along (x, y, z) = (0.78, 0.00, 0.63). Its motion is along (x, y, z) = (−0.67, 0.00, 0.75), with an e of 0.33 C/m² in size and a stiffness at zero field of 9.5 GPa. The static permittivity along that normal is 12.3.", "In a film that its substrate holds in the plane, the transverse coefficient e₃₁,f, which is the charge on its faces for a stretch in the plane, is up to 0.40 C/m² in size, with the film's normal along (x, y, z) = (0.96, 0.00, 0.29). With that normal, e₃₁,f is +0.40 C/m² for a stretch along (x, y, z) = (−0.29, 0.00, 0.96), against −0.03 for one across that. Of the +0.40, +0.16 comes from the electrons with the atoms held, and +0.24 from the atoms' shifts, to which the vibration at 321 cm⁻¹ (82% S and 18% Ge, by kinetic energy) gives +0.15. The harvesting figure e₃₁,f²/ε is up to 1.6 GPa, with the normal along (x, y, z) = (0.96, 0.00, 0.28), where the film's relative permittivity is 11.6.", "The strain coefficients d are too unsure to count one by one, since together they would change by more than a quarter with C₁₁, C₂₂, … C₆₆ each 1 GPa stiffer and the vibrations stiffer by their likely error. Most of that change comes from the vibrations, the lowest of which is at 28 cm⁻¹. The largest longitudinal d is less sensitive, and is 25.6 pC/N in size, with the field along (x, y, z) = (0.23, 0.00, 0.97). A plate's largest voltage coefficient g is less sensitive, and is 185 mV m/N in size, with the field along (x, y, z) = (0.24, 0.00, 0.97). The largest shear coefficient is less sensitive, and is 36.3 pC/N in size, with the field along (x, y, z) = (0.75, 0.00, 0.66). The hydrostatic coefficient, which is the polarisation that an equal pressure on all sides gives, is less sensitive, and is 13.3 pC/N in size."]}, "run_times": {"this_property": ["r²SCAN+rVV10 finite-difference Γ-point phonons with their ground state (22 atoms, 30 k-points): 17 s on one H100 GPU.", "r²SCAN DFPT permittivity and Born charges with their ground state (22 atoms, 30 k-points, further k-points of its own for the field's response): 28 s on 16 vCPUs (AMD EPYC).", "r²SCAN+rVV10 single point with Berry-phase polarisation, 9 runs (22 atoms, 5×5×5 k-mesh): 74 s to 2.9 min each on 4 vCPUs, summing to 18 min.", "Together these used 78 vCPU-minutes and 17 s of an H100."]}}